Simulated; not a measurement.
{"formula": "C12H12BIN8Pb", "space_group": "P-1", "property": "refractive index and optical absorption", "method": {"name": "r²SCAN with spin–orbit coupling, by independent particles, with the shift that would give HSE06's gap without the coupling, and without excitons, local fields or phonons", "program": "dft", "known_error": "In our tests it missed 15 measured gaps of compounds of Tl, Pb or Bi by 0.4 eV on average, mostly too low, and eight refractive indices were 4% too high."}, "notes": ["Each transition is smeared by 0.1 eV, which limits how well an onset is placed.", "Local fields would lower the index and the absorption most for light polarised perpendicular to its layers. In our tests on four layered semiconductors, that index less the one within the layers was 0.2 to 0.6 too high, so a large birefringence may be half the real one, and a small one many times too small or of the wrong sign.", "In our tests on five halides of Tl or Pb, HSE06's gap with the coupling was 0.4 to 1.0 eV narrower than the measured one.", "The remaining notes are on the crystal's structure and ground state.", "Without spin–orbit coupling, the gap in r²SCAN+rVV10 of a halide of Tl or Pb is typically about 10% too narrow.", "With spin–orbit coupling a gap in r²SCAN+rVV10 is usually too narrow, so it needn't be nearer the real one than the gap without."], "caution": "The crystal's structure or ground state is in some doubt; see the notes after the results.", "values": {"refractive_index_at_long_wavelengths": 1.81, "electronic_permittivity": 3.28, "refractive_index_at_589_nm": 1.86, "refractive_index_at_589_nm_by_polarisation": {"at 26° from c": 1.81, "at 51° from b": 1.84, "at 42° from b": 1.92}, "birefringence_at_long_wavelengths": 0.084, "birefringence_at_589_nm": 0.109, "abbe_number": 22, "onset_of_direct_absorption_at_1_per_μm_eV": 4.1, "onset_above_band_gap_eV": 0.05, "onset_of_direct_absorption_at_10_per_μm_eV": 4.32, "direct_absorption_at_589_nm_per_μm": 0, "efficiency_of_an_ideal_solar_cell_0.5_μm_thick_by_direct_absorption_percent": 0.0}, "structure": {"cell": {"a": 8.449, "b": 10.052, "c": 10.88, "alpha": 101.67, "beta": 105.27, "gamma": 103.9}, "sites": [["Pb", "2i", 0.0492, 0.1689, 0.1417], ["B", "2i", 0.2737, 0.3553, 0.7285], ["C", "2i", 0.0309, 0.7536, 0.4529], ["C", "2i", 0.0918, 0.7974, 0.5883], ["C", "2i", 0.1485, 0.1101, 0.7649], ["C", "2i", 0.1651, 0.5742, 0.7655], ["C", "2i", 0.157, 0.6046, 0.9649], ["C", "2i", 0.1868, 0.2848, 0.4718], ["C", "2i", 0.2063, 0.4854, 0.9345], ["C", "2i", 0.286, 0.5456, 0.2937], ["C", "2i", 0.3461, 0.1167, 0.9403], ["C", "2i", 0.4027, 0.2384, 0.9062], ["C", "2i", 0.434, 0.6471, 0.3058], ["C", "2i", 0.4558, 0.4336, 0.2396], ["N", "2i", 0.0465, 0.228, 0.3657], ["N", "2i", 0.1321, 0.6598, 0.8585], ["N", "2i", 0.1471, 0.2983, 0.5849], ["N", "2i", 0.1859, 0.0369, 0.8508], ["N", "2i", 0.212, 0.467, 0.8069], ["N", "2i", 0.2761, 0.2336, 0.7936], ["N", "2i", 0.3007, 0.412, 0.2519], ["N", "2i", 0.4575, 0.4252, 0.7293], ["H", "2i", 0.0303, 0.076, 0.6822], ["H", "2i", 0.0982, 0.7588, 0.3816], ["H", "2i", 0.1551, 0.5857, 0.6674], ["H", "2i", 0.1407, 0.6548, 0.0562], ["H", "2i", 0.2232, 0.8459, 0.6543], ["H", "2i", 0.1706, 0.5593, 0.3116], ["H", "2i", 0.2384, 0.4141, 0.9918], ["H", "2i", 0.3167, 0.3154, 0.4689], ["H", "2i", 0.4082, 0.081, 1.0218], ["H", "2i", 0.4697, 0.7623, 0.3338], ["H", "2i", 0.4923, 0.6505, 0.7915], ["H", "2i", 0.5221, 0.3249, 0.9487], ["I", "2i", 0.3179, 0.0094, 0.2563]], "relaxed_in": "r²SCAN+rVV10", "starting_structure": "a measured one from the Crystallography Open Database"}, "ground_state": {"method": "r²SCAN+rVV10", "program": "dft", "energy_above_hull_meV_per_atom": 168, "magnetic_order": "none"}, "notes_on_the_results": {"notes": ["Every transition is moved up by 0.67 eV, which without the coupling would make the least direct gap 4.57 eV, as in HSE06. The coupling narrows r²SCAN's least direct gap by 0.46 eV, to 3.43 eV, which the shift makes 4.10 eV. It narrows r²SCAN's band gap by 0.47 eV, and the same change turns the 4.52 eV in HSE06 into 4.05 eV.", "Some polarisation reaches 1 per μm at 4.10 eV, and at 4.35 eV all of them do, a spread of 0.24 eV. The first polarisation lies at 50° from a and the last at 43° from a, 89° apart.", "Up to 11 eV, the mean ε₂, smoothed by 0.1 eV, has peaks of 1.7 at 4.5 eV, 3.9 at 6.0 eV and 4.4 at 7.4 eV.", "Without the coupling, by the same functional and shift, absorption would reach 1 per μm at 4.63 eV, which is 0.11 eV above its band gap of 4.52 eV; the spread between polarisations would be 0.28 eV; the index at 589 nm would be 1.85; the Abbe number would be 24.8; a film's efficiency would be 0.0%.", "The remaining notes are on the crystal's structure and ground state.", "The ground state's band edges weren't searched for again with spin–orbit coupling, so its gap with that may be too wide."]}, "run_times": {"this_property": ["r²SCAN single point, 2 runs (70 atoms): 11 s (12 k-points) and 30 s (60 k-points) on 16 vCPUs (AMD EPYC).", "r²SCAN single point with band energies, 2 runs (70 atoms, 12 k-points): 26 s (bands at 37 k-points) and 42 s (bands at 68 k-points) on 16 vCPUs.", "HSE06 single point with band energies (70 atoms, 8 k-points, bands at 4 k-points): 45 s on 32 vCPUs (AMD EPYC).", "r²SCAN+SOC single point with band energies (70 atoms, 12 k-points, with a search for the band edges over many further k-points): 42 s on 16 vCPUs (AMD EPYC).", "r²SCAN+SOC single point with independent-particle optics (70 atoms, 12 k-points, 96-point k-mesh for the optics, 642 bands): 12 min on 16 vCPUs (AMD EPYC).", "r²SCAN single point with independent-particle optics, 2 runs (70 atoms, 321 bands): 93 s (36 k-points, k·p interpolation between the k-points) and 99 s (12 k-points, 96-point k-mesh for the optics) on 16 vCPUs (AMD EPYC).", "Together these used 5.0 vCPU-hours."]}}